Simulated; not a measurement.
{"formula": "Bi8S9", "space_group": "R-3m", "property": "band gap", "method": {"name": "HSE06, without phonons or spin–orbit coupling, but for the values that name the coupling", "program": "dft", "known_error": "In our tests HSE06 closed several narrow gaps, of up to 0.3 eV, and an optical one of 0.75 eV. A zero can also be false where the real crystal has a lower symmetry."}, "notes": ["The calculation keeps the crystal's symmetry, so it could miss a gap that needs orbitals or charges to order, or atoms to pair."], "caution": "The crystal's structure or ground state is in some doubt; see the notes after the results.", "values": {"band_gap_eV": 0.0, "band_gap_with_spin_orbit_eV": 0.0}, "structure": {"cell": {"a": 4.067, "c": 96.942}, "sites": [["Bi", "6c", 0, 0, 0.1136], ["Bi", "6c", 0, 0, 0.1763], ["Bi", "6c", 0, 0, 0.3523], ["Bi", "6c", 0, 0, 0.4093], ["S", "3a", 0, 0, 0], ["S", "6c", 0, 0, 0.0617], ["S", "6c", 0, 0, 0.2381], ["S", "6c", 0, 0, 0.2999], ["S", "6c", 0, 0, 0.4618]], "relaxed_in": "r²SCAN+rVV10", "starting_structure": "a guess, made by putting other elements into another crystal's structure, and relaxing or resizing it with learned potentials"}, "ground_state": {"method": "r²SCAN+rVV10", "program": "dft", "energy_above_hull_meV_per_atom": 39, "band_gap_eV": 0.0, "band_gap_with_spin_orbit_eV": 0.0, "magnetic_order": "none"}, "notes_on_the_results": {"notes": ["The valence and conduction bands overlap, by at least 0.14 eV.", "When HSE06 is made self-consistent with spin–orbit coupling, any gap is still under 0.05 eV.", "The remaining notes are on the crystal's structure and ground state.", "Learned potentials relaxed some other structures of this formula and put them higher, and DFT didn't calculate them, so one may still be lower.", "The ground state's bands, in r²SCAN+rVV10, touch or overlap only slightly, and that functional can close a real gap."]}, "run_times": {"this_property": ["HSE06 single point with band energies (17 atoms, 49 k-points, bands at 6 k-points): 4.2 min on 16 vCPUs (AMD EPYC).", "HSE06+SOC single point with band energies (17 atoms, 49 k-points, bands at 3 k-points): 1.8 h on 16 vCPUs (AMD EPYC).", "Together these used 30 vCPU-hours."]}}